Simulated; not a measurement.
{"formula": "CsErZnSe3", "space_group": "Cmcm", "property": "point defect", "of": {"defect": "Ba on Cs's site"}, "method": {"name": "r²SCAN+rVV10 supercell at one k-point, searched from several starting structures in PBEsol, corrected for its size, and set against HSE06's band edges", "program": "VASP 6.6.1, with our DFT code for the band edges and the permittivity, and pydefect 0.10.1 for the correction"}, "notes": ["Charges from +1 to −1 were calculated, in a supercell of 48 atoms whose images lie 10.0 Å apart. There, at one mean-value k-point, away from Γ, VASP relaxed eleven defect structures with PBEsol, and then, with r²SCAN+rVV10, the best at each charge that the defect held. A relaxation stops, often at its first step in the second functional, once it is predicted to gain under 4 meV more in the first or 8 meV in the second, and that gain is counted. One that runs out of steps may have up to 50 meV left. The size correction (after Kumagai and Oba) uses a static permittivity of 6.7 to 12.3 by axis.", "This Ba has its usual valence at a charge of +1, so at −1 the last electrons may be trapped on the host's atoms beside it. Only the nearest neighbours are listed, so longer bonds may be left out. HSE06 often makes so wide a gap too narrow, by a few tenths of an eV or, in the widest, by over 2 eV, so levels may lie further from one edge or both than is given, and one just inside the true gap may be missed. The edges' error also passes into the formation energies of charged states, and of those with a shallow or localised carrier.", "The remaining notes are on the crystal's structure and ground state.", "Er is calculated as trivalent, with its 4f electrons held in the core, so their moment and levels are left out. Its PAW file is pslibrary's, regenerated with an added f projector that was set by agreement with VASP.", "The gap in r²SCAN+rVV10 is usually too narrow, but the 4f levels that are left out, above all Pr's and Tb's, can really lie inside a wide gap, and make the real one narrower still."], "values": {"host_band_gap_eV": 3.05, "stable_charges": [1, -1], "transition_levels": [{"charges": "+1/-1", "above_valence_band_eV": 2.71, "below_conduction_band_eV": 0.33}], "formation_energy_with_fermi_level_at_valence_band_top_eV": {"+1": -0.99, "-1": 4.43}, "formation_energy_with_fermi_level_in_mid_gap_eV": 0.53, "growth_for_these_energies": {"favours_the_defect": "most", "chemical_potentials_from_elements_at_0_K_eV": {"Ba": -3.18, "Cs": -1.82}, "in_equilibrium_with": ["elemental Zn", "solid ZnSe from the Materials Project", "solid BaEr₂Se₄ from the Materials Project", "solid Ba₂ZnSe₃ from the Materials Project"]}}, "structure": {"cell": {"a": 4.092, "b": 15.799, "c": 10.8}, "sites": [["Cs", "4c", 0, 0.2587, 0.25], ["Er", "4a", 0, 0, 0], ["Zn", "4c", 0, 0.5407, 0.25], ["Se", "4c", 0, 0.946, 0.25], ["Se", "8f", 0, 0.3817, 0.5564]], "relaxed_in": "r²SCAN+rVV10", "starting_structure": "a measured one from the Crystallography Open Database"}, "ground_state": {"method": "r²SCAN+rVV10", "program": "our DFT code", "energy_above_hull_meV_per_atom": 0, "magnetic_order_without_4f_moments": "none"}, "notes_on_the_results": {"notes": ["Aligned by the mean electrostatic potential, HSE06's valence-band top lies 0.29 eV below r²SCAN+rVV10's, and its conduction-band bottom 0.19 eV above r²SCAN+rVV10's, whose gap is 2.57 eV with the supercell's settings. The 4f electrons of Er are held in the core, so any band edge, level or trapping that they would bring is left out. Unless it is said below, a deep level stays put while those edges move, so its depth changes by that edge's shift.", "The level (+1/−1) takes more than one electron at once (negative U), and there the charge 0 lies 0.26 eV higher by a hydrogen-like estimate.", "At a charge of +1, it has 8 Se at 3.46 to 3.90 Å, 2 Zn at 3.87 to 3.94 Å and 2 Cs at 4.21 to 4.24 Å, where Cs had 8 Se at 3.60 to 3.84 Å, 2 Zn at 4.00 Å and 2 Cs at 4.09 Å. At a charge of −1, it has 5 Se at 3.13 to 3.40 Å, 2 Zn at 3.66 Å and 1 Cs at 4.17 Å, where Cs had 8 Se at 3.60 to 3.84 Å, 2 Zn at 4.00 Å and 2 Cs at 4.09 Å (of which 1 Cs is now 4.31 Å away and 3 Se are now 3.94 to 4.14 Å away), and lies 0.5 Å off the site, and one Se atom has moved 1.0 Å towards the defect's site.", "At a charge of −1 the extra electrons spread widely from each of the search's usual starting structures that settled in PBEsol, whose conduction band lies too low. So four distorted starting structures were relaxed again at a k-point where that band lies 0.45 eV higher. The lowest structure that kept those electrons localised was relaxed in r²SCAN+rVV10 at the usual k-point, and kept them there too.", "With the Fermi level less than 0.99 eV above the valence-band top its energy is below zero, so it would form until it had pushed the Fermi level back."], "on_the_method": {"known_error": "Twenty donors' levels were 0.15 eV from measured ones on average, but the seven deeper than 0.1 eV were 0.4 off and the worst 1.4; formation energies were 0.5 eV off for Schottky and Frenkel pairs, nearly all in halides, and a like calculation of neutral oxygen vacancies was 0.8 eV off."}}, "run_times": {"this_property": ["Our DFT code, r²SCAN single point, 2 runs (12 atoms): 16 s (48 k-points) and 25 s (120 k-points) on 4 vCPUs (Intel Xeon).", "Our DFT code, r²SCAN single point with band energies (12 atoms, 48 k-points, bands at 49 k-points): 9 s on 16 vCPUs (AMD EPYC).", "Our DFT code, r²SCAN single point with band energies (12 atoms, 48 k-points, bands at 8 k-points): 17 s on 4 vCPUs (Intel Xeon).", "Our DFT code, HSE06 single point with band energies (12 atoms, 48 k-points, bands at 1 k-point): 5.4 min on 16 vCPUs (Intel Xeon).", "Our DFT code, r²SCAN single point with band energies (12 atoms, 81 k-points, bands at 4 k-points): 59 s on 4 vCPUs (Intel Xeon).", "Our DFT code, r²SCAN DFPT Γ-point phonons, permittivity and Born charges with their ground state (12 atoms, 81 k-points, 768-point k-mesh for the field's response in a reduced basis): 32 min on 16 vCPUs (Intel Xeon).", "pydefect, finite-size charge corrections, 11 runs: 2 to 3 s each on 4 vCPUs (AMD EPYC), summing to 25 s.", "Its runs, timed or not, include those on the perfect crystal, and any on an element, but not those behind its hull of competing phases."]}}